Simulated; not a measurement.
{"material": "amorphous Ge₁₂Te₄₉Se₃₉", "family": "infrared chalcogenide glasses", "design": {"base": "Te", "second": "Ge", "second_percent": 12, "third": "Se", "third_percent": 39, "fourth": null, "fourth_percent": 0}, "nominal_atomic_percent": {"Ge": 12.0, "Se": 39.0, "Te": 49.0}, "method": "One cell of this glass, which learned potentials quenched from the melt and DFT then relaxed. One cell's values scatter about the glass's. The melts were cooled under a load, which was chosen to bring six trial glasses near their measured densities. So fast a quench leaves more disorder than a real glass has, and the composition may really crystallise or unmix. VASP then calculated the cells in r²SCAN+rVV10 at one k-point, without spin. A cell counts as relaxed if no force is over 0.15 eV/Å. A learned potential proposes how the ions follow a strain or a field, and directions in which it slides are pinned. That can leave one cell's modulus a fifth too high. The moduli are Voigt's averages, an upper bound. Neighbours are counted within 0.4 Å of the sum of their covalent radii but not across four-membered rings, and their means are over the atoms. The mean bond length averages each kind of bond's median. The formation energy is from the elements' crystals and molecules, whose runs had their own cutoff and k-meshes, with no correction. The electrons' responses are plain r²SCAN's. The spectrum is of independent electrons on a finer mesh, with the empty bands raised by HSE06's shift. Tauc's line is fitted where α is 100,000 to 400,000 per cm. The index is at 1550 nm, from that spectrum alone. The index leaves out the defects' absorption, below the Tauc gap or under 0.25 eV in r²SCAN. A nearly gapless cell's index can be a fifth from the others'.", "check_against_measurements": {"summary": "Against measurements on chalcogenide films and glasses, this method's mean error, and its root-mean-square error in a change, were: density 3% low and 4% (32 cases, and 1 with no value); Young's modulus 14% low and 20% (32 cases); index 7% high and 11% (18 cases); dielectric constant κ 4% high and 24% (8 cases, and 2 with no value); Tauc gap 22% low and 29% (27 cases). Over amorphous materials of all sorts, they were 1% high and 2% for 50 bond lengths, and 1% high and 13% for 53 coordination numbers. Between like materials the Tauc gap did no better than predicting no change. There were too few cases to judge dielectric constant κ. No formation energy or thermal conductivity was compared.", "properties": {"density": {"bar": "met", "least_change_taken_as_resolved": "10%"}, "Young's modulus": {"bar": "missed, with an error in a change of 20%, against a bar of 13% and 44% for predicting no change", "least_change_taken_as_resolved": "22%"}, "refractive index": {"bar": "missed, with an error in a change of 11%, against a bar of 3.5% and 22% for predicting no change", "least_change_taken_as_resolved": "13%"}, "mean bond length": {"bar": "missed, with an error in a change of 2.7% among films, against a bar of 2% and 22% for predicting no change", "least_change_taken_as_resolved": "4%"}, "mean coordination number": {"bar": "missed, with an error in a change of 13% (15% among films), against a bar of 10% and 69% for predicting no change", "least_change_taken_as_resolved": "17%"}}, "failed": {"Tauc gap, between like materials": "an error in a change of 29%, against a bar of 9% and 24% for predicting no change"}}, "atoms_in_the_cell": {"Ge": 12, "Se": 39, "Te": 49}, "density_g_per_cm3": 4.914, "youngs_modulus_gpa": 14.802, "mean_coordination": 2.28, "mean_bond_length_angstrom": 2.575, "formation_energy_ev_per_atom": 0.01, "bulk_modulus_gpa": 12.395, "shear_modulus_gpa": 5.689, "failures": [], "structure_from_the_learned_potential": {"cubic_cell_side_angstrom": 14.987, "positions_angstrom": {"Ge": [[10.337, 12.288, 6.517], [13.406, 13.832, 5.901], [2.812, 10.539, 0.529], [10.955, 9.797, 8.096], [12.351, 7.432, 9.503], [1.518, 3.088, 3.483], [4.534, 3.008, 3.005], [8.089, 5.196, 0.542], [10.123, 0.758, 5.593], [1.101, 8.326, 4.501], [8.488, 7.846, 2.832], [13.609, 14.187, 11.402]], "Se": [[14.128, 12.968, 8.012], [7.611, 6.959, 4.848], [10.35, 8.649, 10.059], [3.157, 4.774, 3.811], [0.029, 2.602, 5.245], [2.29, 8.257, 0.873], [4.107, 10.745, 13.53], [0.658, 0.139, 10.814], [0.818, 11.794, 0.217], [8.78, 14.052, 6.554], [6.37, 2.704, 4.416], [4.102, 11.324, 2.35], [12.88, 0.167, 13.482], [9.145, 2.698, 6.524], [13.705, 11.823, 11.6], [13.62, 14.549, 2.073], [5.216, 3.199, 0.662], [7.576, 2.884, 0.898], [11.365, 12.084, 8.655], [14.013, 8.258, 11.0], [0.133, 3.633, 1.628], [2.931, 1.233, 3.074], [11.896, 12.405, 4.747], [0.466, 14.058, 4.799], [9.189, 10.197, 6.536], [14.747, 6.773, 3.258], [9.957, 0.835, 3.21], [10.148, 4.093, 4.829], [6.268, 4.845, 10.834], [6.778, 8.635, 1.442], [0.103, 10.404, 4.798], [9.834, 6.146, 1.864], [12.775, 8.47, 7.365], [3.441, 1.766, 7.095], [11.974, 0.148, 9.898], [12.323, 0.915, 6.422], [9.804, 9.799, 3.326], [1.589, 7.648, 6.74], [6.71, 14.844, 13.323]], "Te": [[5.094, 11.735, 7.491], [6.94, 0.449, 3.243], [11.055, 2.778, 0.396], [5.462, 0.229, 7.187], [6.931, 2.23, 12.173], [12.472, 1.678, 2.665], [10.423, 1.065, 11.722], [7.374, 7.924, 8.709], [1.923, 4.077, 14.863], [7.667, 8.23, 12.611], [0.086, 6.316, 12.29], [5.009, 13.606, 11.23], [8.102, 5.329, 9.107], [10.478, 7.431, 13.255], [5.256, 13.782, 4.874], [2.465, 9.15, 12.408], [8.284, 1.518, 9.902], [2.249, 6.262, 10.096], [11.905, 4.886, 9.349], [13.058, 6.33, 14.547], [9.249, 5.004, 13.185], [12.554, 8.115, 3.347], [10.337, 10.546, 0.903], [3.393, 8.412, 3.228], [3.548, 10.234, 9.383], [1.431, 10.288, 7.142], [2.305, 12.68, 10.213], [7.117, 11.864, 10.43], [8.987, 14.188, 14.473], [7.862, 10.919, 12.95], [9.878, 6.351, 5.867], [12.131, 13.14, 14.944], [14.826, 5.017, 6.213], [7.867, 12.681, 1.491], [14.565, 4.248, 8.849], [2.941, 3.327, 10.759], [12.908, 3.684, 13.588], [11.321, 11.583, 12.585], [4.932, 7.44, 7.408], [1.586, 13.501, 7.234], [12.975, 9.332, 0.883], [1.81, 14.09, 0.845], [4.283, 7.084, 11.805], [4.835, 3.38, 8.725], [3.645, 1.215, 12.627], [1.01, 1.963, 13.053], [5.766, 6.292, 0.969], [5.391, 9.571, 5.752], [4.526, 13.446, 0.847]]}}, "structure_relaxed_by_dft": {"cubic_cell_side_angstrom": 15.107, "positions_angstrom": {"Ge": [[10.52, 12.557, 6.678], [13.639, 14.071, 5.97], [2.683, 10.854, 0.4], [11.021, 9.914, 8.111], [12.281, 7.493, 9.638], [1.371, 3.267, 3.468], [4.434, 3.253, 3.174], [8.041, 5.48, 0.784], [10.295, 0.844, 5.699], [1.022, 8.465, 4.5], [8.815, 8.081, 3.168], [14.189, 14.074, 11.776]], "Se": [[14.585, 13.16, 8.007], [8.535, 7.361, 5.436], [10.306, 8.82, 10.081], [2.946, 5.034, 3.793], [14.974, 2.754, 5.232], [1.898, 8.678, 0.852], [4.087, 10.886, 13.544], [1.183, 14.856, 11.251], [0.821, 12.281, 15.086], [8.93, 14.291, 6.694], [6.155, 2.901, 4.743], [4.123, 11.676, 2.113], [13.429, 14.942, 13.888], [9.313, 2.846, 6.46], [13.949, 11.693, 11.774], [13.753, 14.66, 2.287], [5.271, 3.454, 0.893], [7.588, 3.146, 1.199], [11.685, 12.162, 8.719], [14.023, 8.309, 11.037], [15.076, 3.638, 1.581], [2.88, 1.447, 3.171], [12.074, 12.663, 4.889], [0.516, 14.313, 4.727], [9.355, 10.508, 6.501], [14.973, 6.832, 3.181], [10.161, 0.721, 3.311], [10.001, 4.063, 4.526], [6.693, 4.414, 10.567], [6.946, 8.848, 1.947], [14.636, 10.261, 4.971], [9.948, 6.399, 1.894], [12.721, 8.395, 7.425], [3.085, 0.713, 7.68], [12.6, 0.074, 10.299], [12.466, 0.941, 6.656], [10.201, 10.066, 3.219], [1.426, 7.808, 6.75], [7.059, 14.729, 13.432]], "Te": [[4.963, 11.194, 6.863], [6.862, 0.726, 3.626], [11.102, 2.734, 0.44], [5.291, 14.607, 7.424], [7.187, 1.882, 12.191], [12.577, 1.638, 2.758], [11.115, 0.989, 12.137], [6.562, 7.902, 9.385], [1.68, 4.46, 14.912], [7.294, 8.732, 12.72], [14.942, 6.366, 12.405], [4.999, 13.73, 10.821], [8.414, 5.836, 9.339], [9.957, 7.659, 13.167], [5.135, 13.947, 4.704], [2.656, 9.238, 12.273], [9.035, 1.103, 10.26], [2.135, 6.332, 10.367], [11.971, 4.906, 9.634], [12.675, 6.442, 14.312], [8.759, 5.227, 13.392], [12.885, 8.296, 2.927], [10.262, 10.511, 0.671], [3.267, 8.727, 3.133], [3.751, 9.971, 9.176], [0.869, 10.297, 7.279], [2.561, 12.376, 10.098], [6.97, 12.001, 9.998], [9.262, 14.552, 14.83], [7.788, 11.422, 12.62], [10.816, 6.179, 5.656], [12.178, 12.894, 15.066], [14.575, 5.153, 6.124], [8.094, 12.47, 1.097], [14.587, 4.56, 8.838], [3.174, 3.363, 10.818], [12.749, 3.516, 13.557], [11.522, 11.699, 12.596], [4.976, 6.897, 7.347], [1.874, 13.515, 6.985], [13.112, 9.116, 0.297], [1.789, 14.455, 1.006], [3.827, 6.699, 12.507], [5.064, 3.44, 8.795], [3.958, 1.361, 12.794], [1.322, 2.225, 13.247], [5.784, 6.57, 1.529], [5.445, 8.846, 5.429], [4.439, 13.82, 0.643]]}}, "run_times": ["melt and quench on a learned NEP in LAMMPS, and an anneal on PET-MAD-S 1.6, 6 runs (100 atoms): 1,088 to 1,169 s each on 4 vCPUs (AMD EPYC).", "r²SCAN+rVV10 relaxation in VASP, 6 runs (100 atoms): 899 to 3,260 s each on 16 vCPUs (AMD EPYC, Intel Xeon).", "r²SCAN response to a field in VASP, 4 runs (100 atoms): 3,242 to 14,301 s each on 16 vCPUs (AMD EPYC, Intel Xeon).", "r²SCAN+rVV10 force constants in VASP, 4 runs (100 atoms): 783 to 1,139 s each on 16 vCPUs (AMD EPYC).", "r²SCAN+rVV10 elastic constants in VASP, 6 runs (100 atoms): 973 to 3,194 s each on 16 vCPUs (AMD EPYC, Intel Xeon).", "HSE06 levels in VASP, 4 runs (100 atoms): 242 to 347 s each on 16 vCPUs (AMD EPYC).", "r²SCAN optical spectrum in VASP, 4 runs (100 atoms): 476 to 950 s each on 16 vCPUs (AMD EPYC, Intel Xeon)."]}